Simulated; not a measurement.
{"formula": "GdOs2CP", "space_group": "Cmcm", "property": "electric field gradients and quadrupole couplings", "method": {"name": "r²SCAN", "program": "dft", "known_error": "These runs use the DFT code's usual PAW data, as the ground state did."}, "notes": ["The gradients are for atoms at rest. Vzz is the tensor's principal value of largest size. A coupling is the size of eQVzz/h, for the isotope's tabulated quadrupole moment Q (Stone, IAEA, INDC(NDS)-0833, 2021).", "Spin–orbit coupling is left out, which can move the gradients at and beside Gd and Os. In our tests it moved some heavy elements' by next to nothing, and Bi's in Bi₂Se₃ by over half.", "The gradient at Gd is less sure than the known error says: in our tests on three metals, Gd's was 0.4 to 1.6 times the measured one.", "We haven't compared a gradient at Os with measurement, so the known error doesn't cover it.", "The gradients are those of the magnetic state, whose order, uneven filling of the orbitals or slight distortion can give a site a gradient or an asymmetry that the structure's symmetry forbids. Where it makes a site's atoms differ, the largest is given. An NQR line leaves out the hyperfine field of that order, which would split it.", "The remaining notes are on the crystal's structure and ground state.", "r²SCAN can choose the wrong magnetic order in a metal."], "caution": "Some of these results are doubtful; see the notes after them.", "values": {"sites": {"Gd": {"Vzz_1e21_V_per_m2": 6.76, "asymmetry": 0.01, "isotope": "155Gd", "quadrupole_coupling_size_MHz": 208, "highest_NQR_line_MHz": 104}, "Os": {"Vzz_1e21_V_per_m2": -7.93, "asymmetry": 0.38, "Vzz_axis": "at 61° to its shortest bond (to C)", "isotope": "189Os", "quadrupole_coupling_size_MHz": 165, "highest_NQR_line_MHz": 84.4}, "C": {"Vzz_1e21_V_per_m2": -3.27, "asymmetry": 0.3}, "P": {"Vzz_1e21_V_per_m2": -0.48, "asymmetry": 0.84}}}, "structure": {"cell": {"a": 3.844, "b": 11.034, "c": 7.037}, "sites": [["Gd", "4c", 0, 0.4552, 0.25], ["Os", "8f", 0, 0.1667, 0.0532], ["C", "4a", 0, 0, 0], ["P", "4c", 0, 0.7303, 0.25]], "relaxed_in": "r²SCAN", "starting_structure": "a calculated one from the Open Quantum Materials Database"}, "ground_state": {"method": "r²SCAN", "program": "dft", "energy_above_hull_meV_per_atom": 152, "magnetic_order": "antiferromagnetic"}, "notes_on_the_results": {"notes": ["By Löwdin's projections in the DFT code, Os's d orbitals hold 7.03 electrons, and dxy + dx²−y² − (dxz + dyz)/2 − dz² is 0.00, with z along the axis of Vzz. These counts move charge from anions to cations, so they compare only between sites with like neighbours, and to about 0.03 electron. A positive imbalance makes Vzz more positive, but uneven p orbitals, which aren't counted, often outweigh it.", "At Gd, C and P, a coarser mesh of k-points may change the gradient by up to a quarter, or by 0.04 × 10²¹ V/m² where it is small.", "Where the asymmetry is near 1, Vzz's sign and axis say little."]}, "run_times": {"this_property": ["r²SCAN single point with electric field gradients (10 atoms, 2,688 k-points, spin-polarised): 4.5 min on 16 vCPUs (Intel Xeon).", "r²SCAN single point with electric field gradients on a coarser k-mesh as a check (10 atoms, 1,344 k-points, spin-polarised): 1.9 min on 16 vCPUs (Intel Xeon).", "r²SCAN single point (10 atoms, 600 k-points, spin-polarised): 39 s on 16 vCPUs (AMD EPYC).", "Together these used 1.9 vCPU-hours."]}}